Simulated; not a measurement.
{"material": "amorphous Ge₂₈Si₈Te₆₄", "family": "selector and phase-change alloys", "design": {"base": "Te", "second": "Ge", "second_percent": 28, "third": "Si", "third_percent": 8, "fourth": null, "fourth_percent": 0}, "nominal_atomic_percent": {"Ge": 28.0, "Si": 8.0, "Te": 64.0}, "method": "One cell of this glass, which learned potentials quenched from the melt and DFT then relaxed. One cell's values scatter about the glass's. The melts were cooled under a load, which was chosen to bring six trial glasses near their measured densities. So fast a quench leaves more disorder than a real glass has, and the composition may really crystallise or unmix. VASP then calculated the cells in r²SCAN+rVV10 at one k-point, without spin. A cell counts as relaxed if no force is over 0.15 eV/Å. A learned potential proposes how the ions follow a strain or a field, and directions in which it slides are pinned. That can leave one cell's modulus a fifth too high. The moduli are Voigt's averages, an upper bound. Neighbours are counted within 0.4 Å of the sum of their covalent radii but not across four-membered rings, and their means are over the atoms. The mean bond length averages each kind of bond's median. The formation energy is from the elements' crystals and molecules, whose runs had their own cutoff and k-meshes, with no correction. The electrons' responses are plain r²SCAN's. The spectrum is of independent electrons on a finer mesh, with the empty bands raised by HSE06's shift. Tauc's line is fitted where α is 100,000 to 400,000 per cm. The index is at 1550 nm, from that spectrum alone. The index leaves out the defects' absorption, below the Tauc gap or under 0.25 eV in r²SCAN. A nearly gapless cell's index can be a fifth from the others'.", "check_against_measurements": {"summary": "Against measurements on chalcogenide films and glasses, this method's mean error, and its root-mean-square error in a change, were: density 3% low and 4% (32 cases, and 1 with no value); Young's modulus 14% low and 20% (32 cases); index 7% high and 11% (18 cases); dielectric constant κ 4% high and 24% (8 cases, and 2 with no value); Tauc gap 22% low and 29% (27 cases). Over amorphous materials of all sorts, they were 1% high and 2% for 50 bond lengths, and 1% high and 13% for 53 coordination numbers. Between like materials the Tauc gap did no better than predicting no change. There were too few cases to judge dielectric constant κ. No formation energy or thermal conductivity was compared.", "properties": {"density": {"bar": "met", "least_change_taken_as_resolved": "10%"}, "Young's modulus": {"bar": "missed, with an error in a change of 20%, against a bar of 13% and 44% for predicting no change", "least_change_taken_as_resolved": "22%"}, "refractive index": {"bar": "missed, with an error in a change of 11%, against a bar of 3.5% and 22% for predicting no change", "least_change_taken_as_resolved": "13%"}, "mean bond length": {"bar": "missed, with an error in a change of 2.7% among films, against a bar of 2% and 22% for predicting no change", "least_change_taken_as_resolved": "4%"}, "mean coordination number": {"bar": "missed, with an error in a change of 13% (15% among films), against a bar of 10% and 69% for predicting no change", "least_change_taken_as_resolved": "17%"}}, "failed": {"Tauc gap, between like materials": "an error in a change of 29%, against a bar of 9% and 24% for predicting no change"}}, "atoms_in_the_cell": {"Ge": 28, "Si": 8, "Te": 64}, "density_g_per_cm3": 5.084, "youngs_modulus_gpa": 19.628, "mean_coordination": 2.78, "mean_bond_length_angstrom": 2.623, "formation_energy_ev_per_atom": 0.037, "refractive_index": 3.895, "tauc_gap_ev": 0.623, "bulk_modulus_gpa": 15.827, "shear_modulus_gpa": 7.588, "hse06_gap_between_levels_at_gamma_ev": 0.859, "failures": ["It gave no response to a field. The electrons didn't reach self-consistency."], "structure_from_the_learned_potential": {"cubic_cell_side_angstrom": 14.983, "positions_angstrom": {"Ge": [[3.864, 3.629, 8.216], [6.113, 3.848, 6.958], [5.032, 6.861, 2.279], [10.639, 12.479, 10.076], [0.386, 2.259, 9.622], [8.378, 1.232, 0.648], [5.049, 3.084, 10.388], [1.241, 7.27, 2.159], [5.879, 10.315, 13.864], [0.791, 0.824, 6.096], [1.983, 10.485, 9.389], [0.922, 4.542, 10.268], [0.329, 13.597, 1.719], [9.192, 13.867, 5.826], [11.313, 9.201, 2.891], [4.758, 1.331, 0.528], [4.082, 9.796, 0.56], [8.305, 4.298, 3.212], [9.716, 0.933, 9.787], [13.255, 7.729, 3.616], [1.407, 9.996, 13.459], [10.858, 6.03, 5.945], [12.398, 3.237, 12.21], [2.751, 3.665, 2.97], [14.328, 11.238, 1.796], [8.518, 4.538, 11.421], [6.877, 7.963, 6.393], [8.723, 5.515, 9.158]], "Si": [[2.203, 1.87, 12.622], [12.572, 0.364, 0.473], [4.867, 10.872, 7.14], [12.227, 14.11, 7.423], [7.608, 0.378, 2.762], [8.477, 9.095, 1.223], [5.514, 9.994, 10.692], [13.551, 9.966, 10.777]], "Te": [[5.067, 12.041, 12.083], [13.065, 9.812, 8.354], [12.327, 14.52, 9.935], [13.577, 5.714, 10.009], [6.731, 14.186, 6.691], [3.407, 8.651, 10.536], [6.291, 6.236, 8.461], [4.602, 9.465, 3.074], [0.4, 11.721, 11.103], [14.36, 7.794, 11.802], [6.899, 10.325, 8.579], [14.609, 2.997, 5.26], [7.94, 2.091, 4.582], [2.136, 4.422, 12.608], [2.543, 11.83, 0.162], [7.731, 11.348, 0.334], [10.161, 7.608, 9.675], [13.959, 13.565, 14.334], [9.048, 13.375, 3.25], [8.497, 13.7, 10.786], [2.217, 5.591, 8.306], [0.435, 2.483, 2.635], [13.361, 2.645, 14.747], [8.838, 9.289, 3.727], [10.827, 8.611, 0.425], [13.248, 2.722, 8.306], [6.045, 4.694, 12.206], [10.901, 0.836, 6.166], [6.473, 5.837, 4.37], [13.969, 6.083, 1.732], [11.429, 10.739, 11.915], [8.526, 3.838, 0.651], [6.739, 8.479, 12.265], [2.501, 6.024, 4.092], [3.976, 2.309, 4.853], [3.404, 12.452, 8.454], [13.986, 9.752, 14.646], [4.14, 0.849, 11.375], [3.771, 8.762, 6.433], [2.299, 0.769, 14.875], [10.268, 14.671, 14.65], [12.151, 11.601, 3.212], [11.724, 5.224, 13.863], [0.442, 9.372, 3.587], [9.745, 6.625, 12.531], [0.155, 0.748, 11.692], [7.017, 2.117, 8.961], [10.693, 5.289, 3.479], [9.722, 2.324, 12.235], [13.42, 6.57, 5.992], [2.64, 14.936, 4.495], [2.629, 7.613, 14.936], [14.542, 13.529, 6.622], [9.875, 4.067, 7.358], [6.602, 0.809, 13.756], [10.637, 12.061, 7.214], [7.138, 7.131, 0.514], [5.291, 14.491, 2.319], [5.918, 12.001, 5.132], [9.714, 8.219, 6.808], [0.742, 9.271, 7.453], [13.108, 14.925, 2.881], [2.4, 1.294, 8.219], [4.576, 3.909, 1.084]]}}, "structure_relaxed_by_dft": {"cubic_cell_side_angstrom": 15.044, "positions_angstrom": {"Ge": [[3.801, 3.708, 8.352], [6.021, 3.835, 6.998], [5.148, 6.877, 2.194], [10.66, 12.671, 10.156], [0.304, 2.272, 9.731], [8.443, 1.097, 0.6], [5.009, 3.155, 10.52], [1.363, 7.264, 2.208], [5.898, 10.39, 13.845], [0.803, 0.907, 6.166], [1.992, 10.493, 9.508], [0.774, 4.609, 10.332], [0.343, 13.733, 1.805], [9.179, 13.848, 5.983], [11.379, 9.204, 2.87], [4.794, 1.358, 0.534], [4.119, 9.856, 0.502], [8.423, 4.214, 3.172], [9.693, 1.049, 9.672], [13.307, 7.698, 3.601], [1.455, 10.031, 13.478], [10.899, 5.973, 5.896], [12.462, 3.25, 12.307], [2.99, 3.662, 3.111], [14.499, 11.303, 1.838], [8.56, 4.63, 11.428], [6.871, 7.897, 6.242], [8.69, 5.563, 9.134]], "Si": [[2.141, 1.921, 12.713], [12.56, 0.294, 0.526], [4.812, 10.974, 7.204], [12.317, 14.222, 7.431], [7.651, 0.295, 2.759], [8.512, 9.097, 1.11], [5.562, 10.081, 10.698], [13.502, 10.05, 10.894]], "Te": [[5.033, 12.126, 12.07], [13.109, 9.934, 8.464], [12.291, 14.742, 9.934], [13.506, 5.872, 10.108], [6.691, 14.252, 6.812], [3.497, 8.659, 10.574], [6.257, 6.287, 8.392], [4.875, 9.503, 2.93], [0.404, 11.708, 11.256], [13.906, 7.804, 12.09], [6.885, 10.38, 8.56], [14.766, 3.051, 5.184], [7.983, 2.029, 4.57], [2.053, 4.474, 12.642], [2.589, 11.917, 0.102], [7.803, 11.379, 0.242], [10.168, 7.674, 9.504], [14.063, 13.638, 14.465], [8.967, 13.293, 3.405], [8.469, 13.838, 10.704], [2.095, 5.637, 8.373], [0.712, 2.501, 2.639], [13.26, 2.629, 14.919], [8.85, 9.309, 3.615], [10.889, 8.645, 0.381], [13.237, 2.508, 8.333], [6.095, 4.761, 12.288], [10.898, 0.782, 6.116], [6.583, 5.811, 4.351], [14.167, 6.07, 1.719], [11.353, 10.908, 11.958], [8.968, 3.664, 0.664], [6.955, 8.669, 12.206], [2.682, 6.045, 4.165], [4.125, 2.16, 4.986], [3.392, 12.51, 8.616], [14.126, 9.825, 14.729], [4.081, 0.897, 11.493], [3.623, 8.902, 6.499], [2.286, 0.89, 15.006], [10.319, 14.562, 14.715], [12.269, 11.594, 3.216], [11.677, 5.178, 13.966], [0.439, 9.361, 3.589], [9.869, 6.679, 12.463], [0.112, 0.742, 11.816], [6.931, 2.166, 9.011], [10.86, 5.07, 3.484], [9.755, 2.377, 12.13], [13.425, 6.653, 6.037], [2.66, 14.919, 4.671], [2.756, 7.623, 15.022], [14.653, 13.65, 6.694], [9.858, 4.084, 7.358], [6.608, 0.794, 13.782], [10.823, 12.073, 7.297], [7.224, 7.101, 0.392], [5.298, 14.53, 2.303], [5.785, 12.176, 5.213], [9.636, 8.16, 6.663], [0.812, 9.418, 7.439], [13.139, 14.988, 2.936], [2.362, 1.336, 8.346], [4.773, 3.933, 1.184]]}}, "run_times": ["melt and quench on a learned NEP in LAMMPS, and an anneal on PET-MAD-S 1.6, 6 runs (100 atoms): 968 to 1,077 s each on 4 vCPUs (AMD EPYC).", "r²SCAN+rVV10 relaxation in VASP, 6 runs (100 atoms): 743 to 1,691 s each on 16 vCPUs (AMD EPYC).", "r²SCAN response to a field in VASP, 3 runs (100 atoms): 1,700 to 3,333 s each on 16 vCPUs (AMD EPYC, Intel Xeon).", "r²SCAN+rVV10 force constants in VASP, 3 runs (100 atoms): 490 to 1,037 s each on 16 vCPUs (AMD EPYC, Intel Xeon).", "r²SCAN+rVV10 elastic constants in VASP, 6 runs (100 atoms): 931 to 1,288 s each on 16 vCPUs (AMD EPYC, Intel Xeon).", "HSE06 levels in VASP, 4 runs (100 atoms): 154 to 281 s each on 16 vCPUs (AMD EPYC, Intel Xeon).", "r²SCAN optical spectrum in VASP, 4 runs (100 atoms): 545 to 1,308 s each on 16 vCPUs (AMD EPYC, Intel Xeon).", "r²SCAN response to a field in VASP, with no result: 4,428 s on 16 vCPUs (Intel Xeon)."]}